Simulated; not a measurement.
{"formula": "SrYCuSe3", "space_group": "Cmcm", "property": "large polarons", "method": {"name": "r²SCAN, by Fröhlich's model and Feynman's solution of it, from the band masses, the Born charges and the vibrations at Γ", "program": "dft", "known_error": "In our tests on six simple semiconductors and halides, the electrons' coupling lay within 20% of the value that follows from measurements in five (listed by Devreese, arXiv:cond-mat/0004497) and was half of it in CuCl (whose measured phonon we took from memory), and holes, edges of d or f bands and compounds of Pb, Bi or Po weren't tested."}, "notes": ["Spin–orbit coupling is left out. Where an edge is made of the levels of Se, other than s levels, it can change that carrier's mass severalfold, and the other values change with the mass.", "Masses are in electron masses, at the polar phonons' energy from each band edge, and α is the Fröhlich coupling. The model leaves out short-range forces, which can trap a carrier whatever its α.", "Here k is in the reciprocal vectors of the cell that is given.", "The remaining notes are on the crystal's structure and ground state.", "r²SCAN puts Cu's and Ag's filled d levels too high, so such a compound's gap is typically 0.6 to 1.1 eV too narrow, and can close."], "caution": "Some of these results are doubtful; see the notes after them.", "structure": {"cell": {"a": 4.088, "b": 13.546, "c": 10.622}, "sites": [["Sr", "4c", 0, 0.2487, 0.25], ["Y", "4a", 0, 0, 0], ["Cu", "4c", 0, 0.5284, 0.25], ["Se", "4c", 0, 0.9222, 0.25], ["Se", "8f", 0, 0.3616, 0.5677]], "relaxed_in": "r²SCAN", "starting_structure": "a calculated one, made by putting other elements into a structure from the Materials Project or the Crystallography Open Database and relaxing it with the learned potential PET-OMat"}, "values": {"electron_frohlich_coupling": 1.69, "electron_polaron_binding_meV": 41, "electron_polaron_mass_m_e": 0.88, "hole_frohlich_coupling": 1.74, "hole_polaron_binding_meV": 42, "hole_polaron_mass_m_e": 1.1, "mean_longitudinal_polar_phonon_meV": 24}, "ground_state": {"method": "r²SCAN", "program": "dft", "energy_above_hull_meV_per_atom": 0, "magnetic_order": "none"}, "notes_on_the_results": {"notes": ["ε∞ is 6.69 and ε₀ is 15.2, and 1/ε∞ − 1/ε₀, as a mean over directions, is 0.0832. The longitudinal polar modes that screen most lie between 15 and 28 meV.", "Electrons, at the zone-boundary point k = (0, 1, 0): the conductivity mass is 0.63, and α uses ⟨√m⟩² = 0.68. Summed over the polar modes, α is 1.69, and with a mean phonon of 23 meV the length √(ħ/2mω) is 15.4 Å. The polaron is bound by 40.6 meV, and its mass is 0.88.", "Holes, at Γ: the conductivity mass is 0.72, and α uses ⟨√m⟩² = 0.72, over 2 bands. Summed over the polar modes, α is 1.74, and with a mean phonon of 23 meV the length √(ħ/2mω) is 15.0 Å. The polaron is bound by 41.7 meV, and its mass is 1.1. With the band's anisotropy, the coupling adds to the polaron's mass, to first order, as α = 2.09 would in a round band. The bands' mixing, which is left out, would make the polaron heavier. By direction and band, the masses run from about 0.25 to 2.1 or more, so one mass stands for them only roughly.", "Each band within 0.12 eV of an edge is calculated out to 0.4 Å⁻¹ from it, and interpolated smoothly between the calculated directions. The conductivity mass is from the carriers' mean squared speed in those bands, by Boltzmann's weights. Their kT is set to two fifths of the phonons' energy, so that a parabolic band's current would be carried at that energy.", "For the coupling and the range of masses, a band is taken as a parabola in each direction, which understates α and the polaron's mass where it flattens further out. Where it doesn't reach the phonons' energy, the parabola is fitted where it comes nearest to that, and is rough. In the coupling, a split-off band counts by its Boltzmann factor at 300 K, or is left out if it's over 0.04 eV away and flat in some direction. A polaron's mass is the conductivity mass times the factor that Feynman's whole solution gives for the ellipsoid that best fits its band.", "With so narrow a calculated gap, ε∞ and a light band's mass can be far off, and the polarons' values with them."]}, "run_times": {"this_property": ["r²SCAN DFPT Γ-point phonons, permittivity and Born charges with their ground state (12 atoms, 81 k-points, further k-points of its own for the field's response): 93 s on 16 vCPUs (AMD EPYC).", "r²SCAN single point with band energies, 2 runs (12 atoms, 48 k-points, bands at 56 k-points): 26 to 27 s each on 4 vCPUs (AMD EPYC).", "Together these used 28 vCPU-minutes."]}}